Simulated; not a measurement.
{"formula": "RbSb4F13", "space_group": "I4/m", "property": "effective masses", "method": {"name": "r²SCAN+rVV10 without spin–orbit coupling or phonons, as the bare bands' conductivity masses, averaged over each edge's carriers at 300 K", "program": "The DFT code and BoltzTraP2 26.3.1", "known_error": "We have no test on bands as narrow as its holes', whose masses depend strongly on the functional, and whose real carriers often hop as small polarons, while in our tests the electrons' masses of 12 semiconductors were 8% off HSE06's."}, "notes": ["A carrier's mass is the harmonic mean over directions.", "The distance to the next band is the least at one k-point, among the states within 0.1 eV of the edge.", "Spin–orbit coupling on its heavy atoms can change the masses markedly.", "Coordinates of k are in the reciprocal axes of the conventional cell.", "The remaining notes are on the crystal's structure and ground state.", "The gap of a halide in r²SCAN+rVV10 is typically 25 to 35% too narrow, by our tests."], "caution": "The crystal's structure or ground state is in some doubt; see the notes after the results.", "structure": {"cell": {"a": 9.95, "c": 5.753}, "sites": [["Rb", "2a", 0, 0, 0], ["Sb", "8h", 0.2233, 0.4976, 0], ["F", "2b", 0, 0, 0.5], ["F", "8h", 0.0654, 0.6178, 0], ["F", "16i", 0.1151, 0.2087, 0.2596]], "relaxed_in": "r²SCAN+rVV10", "starting_structure": "a calculated one from the Materials Cloud three-dimensional crystals database, as copied in the data set Massive Atomic Diversity"}, "values": {"electron_mass_mₑ": 1.8, "electron_masses_by_direction_mₑ": {"in the ab plane": 2.4, "along c": 1.1}, "electron_density_of_states_mass_mₑ": 2.7, "effective_density_of_conduction_states_at_300_K_per_cm3": 1.1e+20, "conduction_bottom_at": "near k = (0, 0, 0.48)", "distance_to_the_next_conduction_band_eV": 0.29, "hole_mass_mₑ": 9.0, "hole_masses_by_direction_mₑ": {"in the ab plane": 10, "along c": 7.6}, "hole_density_of_states_mass_mₑ": 9.8, "effective_density_of_valence_states_at_300_K_per_cm3": 7.7e+20, "valence_top_at": "zone-boundary point k = (0.5, 0.5, 0.5)", "distance_to_the_next_valence_band_eV": 0.01}, "ground_state": {"method": "r²SCAN+rVV10", "program": "dft", "energy_above_hull_meV_per_atom": 71, "magnetic_order": "none"}, "notes_on_the_results": {"notes": ["The remaining notes are on the crystal's structure and ground state.", "The crystal lies 71 meV per atom above another structure of this formula, one built by analogy with a form of KSb₄F₁₃, in space group I-4."]}, "run_times": {"this_property": ["r²SCAN+rVV10 single point with band energies, 5 runs (18 atoms, 32 k-points): from 8 s (bands at 31 k-points) to 26 s (bands at 320 k-points) on 16 vCPUs (AMD EPYC), summing to 90 s.", "r²SCAN+rVV10 single point with band energies (18 atoms, 32 k-points, bands at 1 k-point): 8 s on 4 vCPUs (AMD EPYC).", "BoltzTraP2, band interpolation and Boltzmann transport (18 atoms, 6 bands, 448 irreducible k-points): 4 s on 4 vCPUs (Intel Xeon).", "Together these used 25 vCPU-minutes."]}}